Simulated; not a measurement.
{"series": "A free film of monoclinic (P2₁/c) Hf0.5Zr0.5O2 with (-101) faces, 8 layers of cations thick, at its crystal's own lattice, with n × (NH3 taken up) on each face of the cell", "what_changes": "the number n", "about": "These values are gathered from the members' own records, and the series may have further members that aren't given here. A pair of members is compared in the methods that have both. The methods disagree on it if two put it in opposite orders, each by more than any stated margin, and it's otherwise too close to tell if one is within that margin. Signs are counted likewise. A percentage is null where the mean size is within the margin. Agreement between methods doesn't show that they're right.", "quantities": [{"quantity": "the mean surface energy of its two faces, against free NH3 at 0 K, in J/m²", "methods_and_checks": ["Single points, in VASP unless another code is named, on r²SCAN+rVV10 structures that the learned potential PET-MAD searched, at 0 K with static nuclei. One-shot HSE06 is HSE06's energy and levels on r²SCAN+rVV10's orbitals, without self-consistency. r²SCAN+rVV10's adsorption energies of water, with no vibrations, against 10 heats measured on oxides' powders: 39% off on average (our mark is 25%), and 10 are too large in size; the changes between them are 59% off (mark 50%), and 26 of 33 go the right way. This missed our marks. r²SCAN+rVV10's adsorption energies of water and ammonia, with no vibrations, against 6 from thermal desorption off single faces of TiO2 and MgO: 24% off on average (our mark is 25%), and 5 are too large in size; the changes between them are 40% off (mark 50%), and 6 of 6 go the right way. This met our marks. r²SCAN+rVV10's surface energies with water, against 7 measured on powders: 62% off on average (our mark is 25%), and 0 are too large in size; the changes between them are 92% off (mark 50%), and 13 of 17 go the right way. This missed our marks. A search with twice the effort, from another seed, found a lower form, by over 0.02 J/m², in 3 of 34 films with an ending or moved ions that keep their phase. The largest gain was 0.09 J/m², or 8% of their mean surface energy. The records give the forms so found, but a film with no such start may have missed as much."], "members": [{"member": "n = 1", "r²SCAN+rVV10": 1.116, "r²SCAN": 0.973, "PBEsol": 0.868, "LDA": 0.9, "one-shot HSE06": 0.93, "HSE06": 0.923}, {"member": "n = 3", "note": "The first empty level of the film lies so near the vacuum's that it may be a state of the vacuum. The bare film that its change counts from lies on another cut of the crystal, so that change includes rearranging the film from one cut to the other.", "r²SCAN+rVV10": 0.315, "r²SCAN": 0.316, "PBEsol": 0.236, "LDA": -0.035, "one-shot HSE06": 0.417}], "agreement": {"margin": 0.02, "all methods": {"on_each_member's_sign": {"agree": 1, "disagree": 1}, "on_each_pair's_order": {"agree": 1, "disagree": 0}}, "r²SCAN against r²SCAN+rVV10": {"on_each_member's_sign": {"agree": 2, "disagree": 0}, "on_each_pair's_order": {"agree": 1, "disagree": 0}, "mean_difference": -0.071, "mean_absolute_difference_as_percent_of_the_mean_size": 10.1, "mean_absolute_difference_in_changes_between_members_as_percent_of_their_mean_size": 18.0}, "PBEsol against r²SCAN+rVV10": {"on_each_member's_sign": {"agree": 2, "disagree": 0}, "on_each_pair's_order": {"agree": 1, "disagree": 0}, "mean_difference": -0.164, "mean_absolute_difference_as_percent_of_the_mean_size": 22.9, "mean_absolute_difference_in_changes_between_members_as_percent_of_their_mean_size": 21.1}, "LDA against r²SCAN+rVV10": {"on_each_member's_sign": {"agree": 1, "disagree": 1}, "on_each_pair's_order": {"agree": 1, "disagree": 0}, "mean_difference": -0.283, "mean_absolute_difference_as_percent_of_the_mean_size": 39.6, "mean_absolute_difference_in_changes_between_members_as_percent_of_their_mean_size": 16.7}, "one-shot HSE06 against r²SCAN+rVV10": {"on_each_member's_sign": {"agree": 2, "disagree": 0}, "on_each_pair's_order": {"agree": 1, "disagree": 0}, "mean_difference": -0.042, "mean_absolute_difference_as_percent_of_the_mean_size": 20.1, "mean_absolute_difference_in_changes_between_members_as_percent_of_their_mean_size": 36.0}}}, {"quantity": "the film's energy over the compound's usual crystal, against free NH3 at 0 K, in meV per cation", "methods_and_checks": ["Single points, in VASP unless another code is named, on r²SCAN+rVV10 structures that the learned potential PET-MAD searched, at 0 K with static nuclei. One-shot HSE06 is HSE06's energy and levels on r²SCAN+rVV10's orbitals, without self-consistency. r²SCAN+rVV10's adsorption energies of water, with no vibrations, against 10 heats measured on oxides' powders: 39% off on average (our mark is 25%), and 10 are too large in size; the changes between them are 59% off (mark 50%), and 26 of 33 go the right way. This missed our marks. r²SCAN+rVV10's adsorption energies of water and ammonia, with no vibrations, against 6 from thermal desorption off single faces of TiO2 and MgO: 24% off on average (our mark is 25%), and 5 are too large in size; the changes between them are 40% off (mark 50%), and 6 of 6 go the right way. This met our marks. r²SCAN+rVV10's surface energies with water, against 7 measured on powders: 62% off on average (our mark is 25%), and 0 are too large in size; the changes between them are 92% off (mark 50%), and 13 of 17 go the right way. This missed our marks. A search with twice the effort, from another seed, found a lower form, by over 0.02 J/m², in 3 of 34 films with an ending or moved ions that keep their phase. The largest gain was 0.09 J/m², or 8% of their mean surface energy. The records give the forms so found, but a film with no such start may have missed as much."], "members": [{"member": "n = 1", "r²SCAN+rVV10": 305.1, "r²SCAN": 265.9, "PBEsol": 237.3, "LDA": 246.1, "one-shot HSE06": 254.3, "HSE06": 252.3}, {"member": "n = 3", "note": "The first empty level of the film lies so near the vacuum's that it may be a state of the vacuum. The bare film that its change counts from lies on another cut of the crystal, so that change includes rearranging the film from one cut to the other.", "r²SCAN+rVV10": 86.1, "r²SCAN": 86.4, "PBEsol": 64.5, "LDA": -9.6, "one-shot HSE06": 114.0}], "agreement": {"margin": 3.0, "all methods": {"on_each_member's_sign": {"agree": 1, "disagree": 1}, "on_each_pair's_order": {"agree": 1, "disagree": 0}}, "r²SCAN against r²SCAN+rVV10": {"on_each_member's_sign": {"agree": 2, "disagree": 0}, "on_each_pair's_order": {"agree": 1, "disagree": 0}, "mean_difference": -19.5, "mean_absolute_difference_as_percent_of_the_mean_size": 10.1, "mean_absolute_difference_in_changes_between_members_as_percent_of_their_mean_size": 18.0}, "PBEsol against r²SCAN+rVV10": {"on_each_member's_sign": {"agree": 2, "disagree": 0}, "on_each_pair's_order": {"agree": 1, "disagree": 0}, "mean_difference": -44.7, "mean_absolute_difference_as_percent_of_the_mean_size": 22.9, "mean_absolute_difference_in_changes_between_members_as_percent_of_their_mean_size": 21.1}, "LDA against r²SCAN+rVV10": {"on_each_member's_sign": {"agree": 1, "disagree": 1}, "on_each_pair's_order": {"agree": 1, "disagree": 0}, "mean_difference": -77.4, "mean_absolute_difference_as_percent_of_the_mean_size": 39.5, "mean_absolute_difference_in_changes_between_members_as_percent_of_their_mean_size": 16.8}, "one-shot HSE06 against r²SCAN+rVV10": {"on_each_member's_sign": {"agree": 2, "disagree": 0}, "on_each_pair's_order": {"agree": 1, "disagree": 0}, "mean_difference": -11.5, "mean_absolute_difference_as_percent_of_the_mean_size": 20.1, "mean_absolute_difference_in_changes_between_members_as_percent_of_their_mean_size": 35.9}}}, {"quantity": "the film's gap, in eV", "methods_and_checks": ["Single points, in VASP unless another code is named, on r²SCAN+rVV10 structures that the learned potential PET-MAD searched, at 0 K with static nuclei. One-shot HSE06 is HSE06's energy and levels on r²SCAN+rVV10's orbitals, without self-consistency. The crystals' ionisation energies in HSE06, one-shot or self-consistent, against 9 from photoemission on oxides and GaN: 7% off on average (our mark is 10%), and 3 are too large in size; the changes between them are 71% off (mark 50%), and 24 of 27 go the right way. This missed our marks. A search with twice the effort, from another seed, found a lower form, by over 0.02 J/m², in 3 of 34 films with an ending or moved ions that keep their phase. The largest gain was 0.09 J/m², or 8% of their mean surface energy. The records give the forms so found, but a film with no such start may have missed as much. With hydrogen on the faces, the levels depend on which of several nearly tied arrangements is lowest. In 33 of our first 94 watered films with several forms, those within 0.1 eV of each other differed by over 0.5 eV in the vacuum's step, and by up to 1.9 eV, or 30% of an ionisation energy. One-shot gaps are wider than self-consistent ones by 10% in TiO2, 32% in CeO2, and within 5% of them in our other compounds that had both."], "members": [{"member": "n = 1", "r²SCAN+rVV10": 4.27, "one-shot HSE06": 5.39, "HSE06": 5.24}, {"member": "n = 3", "note": "The first empty level of the film lies so near the vacuum's that it may be a state of the vacuum. The bare film that its change counts from lies on another cut of the crystal, so that change includes rearranging the film from one cut to the other.", "r²SCAN+rVV10": 3.68, "one-shot HSE06": 4.35}], "agreement": {"margin": 0.05, "all methods": {"on_each_member's_sign": {"agree": 2, "disagree": 0}, "on_each_pair's_order": {"agree": 1, "disagree": 0}}, "one-shot HSE06 against r²SCAN+rVV10": {"on_each_member's_sign": {"agree": 2, "disagree": 0}, "on_each_pair's_order": {"agree": 1, "disagree": 0}, "mean_difference": 0.895, "mean_absolute_difference_as_percent_of_the_mean_size": 22.5, "mean_absolute_difference_in_changes_between_members_as_percent_of_their_mean_size": 76.3}}}, {"quantity": "the crystal's ionisation energy through the film's faces, as their mean, in eV", "methods_and_checks": ["Single points, in VASP unless another code is named, on r²SCAN+rVV10 structures that the learned potential PET-MAD searched, at 0 K with static nuclei. One-shot HSE06 is HSE06's energy and levels on r²SCAN+rVV10's orbitals, without self-consistency. The crystals' ionisation energies in HSE06, one-shot or self-consistent, against 9 from photoemission on oxides and GaN: 7% off on average (our mark is 10%), and 3 are too large in size; the changes between them are 71% off (mark 50%), and 24 of 27 go the right way. This missed our marks. A search with twice the effort, from another seed, found a lower form, by over 0.02 J/m², in 3 of 34 films with an ending or moved ions that keep their phase. The largest gain was 0.09 J/m², or 8% of their mean surface energy. The records give the forms so found, but a film with no such start may have missed as much. With hydrogen on the faces, the levels depend on which of several nearly tied arrangements is lowest. In 33 of our first 94 watered films with several forms, those within 0.1 eV of each other differed by over 0.5 eV in the vacuum's step, and by up to 1.9 eV, or 30% of an ionisation energy. One-shot gaps are wider than self-consistent ones by 10% in TiO2, 32% in CeO2, and within 5% of them in our other compounds that had both."], "members": [{"member": "n = 1", "r²SCAN+rVV10": 5.62, "one-shot HSE06": 6.35, "HSE06": 6.29}, {"member": "n = 3", "note": "The first empty level of the film lies so near the vacuum's that it may be a state of the vacuum. The bare film that its change counts from lies on another cut of the crystal, so that change includes rearranging the film from one cut to the other.", "r²SCAN+rVV10": 4.25, "one-shot HSE06": 4.99}], "agreement": {"margin": 0.05, "all methods": {"on_each_member's_sign": {"agree": 2, "disagree": 0}, "on_each_pair's_order": {"agree": 1, "disagree": 0}}, "one-shot HSE06 against r²SCAN+rVV10": {"on_each_member's_sign": {"agree": 2, "disagree": 0}, "on_each_pair's_order": {"agree": 1, "disagree": 0}, "mean_difference": 0.735, "mean_absolute_difference_as_percent_of_the_mean_size": 14.9, "mean_absolute_difference_in_changes_between_members_as_percent_of_their_mean_size": 0.7}}}, {"quantity": "the energy of the change from the bare film, against free NH3 at 0 K, in eV for each (NH3 taken up)", "methods_and_checks": ["Single points, in VASP unless another code is named, on r²SCAN+rVV10 structures that the learned potential PET-MAD searched, at 0 K with static nuclei. One-shot HSE06 is HSE06's energy and levels on r²SCAN+rVV10's orbitals, without self-consistency. r²SCAN+rVV10's adsorption energies of water, with no vibrations, against 10 heats measured on oxides' powders: 39% off on average (our mark is 25%), and 10 are too large in size; the changes between them are 59% off (mark 50%), and 26 of 33 go the right way. This missed our marks. r²SCAN+rVV10's adsorption energies of water and ammonia, with no vibrations, against 6 from thermal desorption off single faces of TiO2 and MgO: 24% off on average (our mark is 25%), and 5 are too large in size; the changes between them are 40% off (mark 50%), and 6 of 6 go the right way. This met our marks. r²SCAN+rVV10's surface energies with water, against 7 measured on powders: 62% off on average (our mark is 25%), and 0 are too large in size; the changes between them are 92% off (mark 50%), and 13 of 17 go the right way. This missed our marks. A search with twice the effort, from another seed, found a lower form, by over 0.02 J/m², in 3 of 34 films with an ending or moved ions that keep their phase. The largest gain was 0.09 J/m², or 8% of their mean surface energy. The records give the forms so found, but a film with no such start may have missed as much."], "members": [{"member": "n = 1", "r²SCAN+rVV10": -1.334, "r²SCAN": -1.214, "PBEsol": -1.169, "LDA": -1.482, "one-shot HSE06": -1.058, "HSE06": -1.067}, {"member": "n = 3", "note": "The first empty level of the film lies so near the vacuum's that it may be a state of the vacuum. The bare film that its change counts from lies on another cut of the crystal, so that change includes rearranging the film from one cut to the other.", "r²SCAN+rVV10": -1.029, "r²SCAN": -0.883, "PBEsol": -0.85, "LDA": -1.176, "one-shot HSE06": -0.727}], "agreement": {"margin": 0.03, "all methods": {"on_each_member's_sign": {"agree": 2, "disagree": 0}, "on_each_pair's_order": {"agree": 1, "disagree": 0}}, "r²SCAN against r²SCAN+rVV10": {"on_each_member's_sign": {"agree": 2, "disagree": 0}, "on_each_pair's_order": {"agree": 1, "disagree": 0}, "mean_difference": 0.133, "mean_absolute_difference_as_percent_of_the_mean_size": 11.3, "mean_absolute_difference_in_changes_between_members_as_percent_of_their_mean_size": 8.5}, "PBEsol against r²SCAN+rVV10": {"on_each_member's_sign": {"agree": 2, "disagree": 0}, "on_each_pair's_order": {"agree": 1, "disagree": 0}, "mean_difference": 0.172, "mean_absolute_difference_as_percent_of_the_mean_size": 14.6, "mean_absolute_difference_in_changes_between_members_as_percent_of_their_mean_size": 4.6}, "LDA against r²SCAN+rVV10": {"on_each_member's_sign": {"agree": 2, "disagree": 0}, "on_each_pair's_order": {"agree": 1, "disagree": 0}, "mean_difference": -0.147, "mean_absolute_difference_as_percent_of_the_mean_size": 12.5, "mean_absolute_difference_in_changes_between_members_as_percent_of_their_mean_size": 0.3}, "one-shot HSE06 against r²SCAN+rVV10": {"on_each_member's_sign": {"agree": 2, "disagree": 0}, "on_each_pair's_order": {"agree": 1, "disagree": 0}, "mean_difference": 0.289, "mean_absolute_difference_as_percent_of_the_mean_size": 24.5, "mean_absolute_difference_in_changes_between_members_as_percent_of_their_mean_size": 8.5}}}, {"quantity": "the mean surface stress, in N/m", "methods_and_checks": ["Single points, in VASP unless another code is named, on r²SCAN+rVV10 structures that the learned potential PET-MAD searched, at 0 K with static nuclei. One-shot HSE06 is HSE06's energy and levels on r²SCAN+rVV10's orbitals, without self-consistency. It hasn't been checked against measurements. A search with twice the effort, from another seed, found a lower form, by over 0.02 J/m², in 3 of 34 films with an ending or moved ions that keep their phase. The largest gain was 0.09 J/m², or 8% of their mean surface energy. The records give the forms so found, but a film with no such start may have missed as much."], "members": [{"member": "n = 1", "r²SCAN+rVV10": 1.2}, {"member": "n = 3", "note": "The first empty level of the film lies so near the vacuum's that it may be a state of the vacuum. The bare film that its change counts from lies on another cut of the crystal, so that change includes rearranging the film from one cut to the other.", "r²SCAN+rVV10": 0.36}]}]}